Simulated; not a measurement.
{"formula": "BiTeI", "space_group": "P3m1", "property": "the optical frequencies, with the atoms that move in each", "method": {"name": "lattice dynamics at Γ, starting from the crystal as relaxed in LAK", "program": "VASP 6.6.1", "run_in": "LAK", "as_run": ["VASP calculated the vibrations at Γ from displacements in LAK, for the relaxed crystal."], "in_general": "The harmonic frequencies at the zone centre of the primitive cell are calculated in the ground state's own method and magnetic order, for a metal or an insulator. They leave out the longitudinal shift, anharmonicity and the rest of the zone, so they can't show that a crystal is stable. Against 15 or more crystals' measurements, r²SCAN's and HSE06's highest frequency was typically 2 or 3% off, more if soft. Our DFT code gives the force constants, or VASP the forces on displaced atoms, from which our own scripts take them. The scripts impose the crystal's symmetry and the acoustic sum rule, and find the modes.", "caveats": ["It is sometimes given in P3, a subgroup of this structure's P3m1."]}, "notes": ["VASP calculated the vibrations at Γ from displacements in LAK, for the relaxed crystal."], "structure": {"cell": {"a": 4.507, "c": 7.207}, "sites": [["Bi", "1a", 0, 0, 0], ["Te", "1b", "1/3", "2/3", 0.2342], ["I", "1c", "2/3", "1/3", 0.7004]], "relaxed_in": "LAK", "starting_structure": "a calculated one from the Materials Project"}, "values": {"lowest_optical_vibration_at_Γ_in_cm⁻¹": 45, "highest_vibration_at_Γ_without_the_longitudinal_shift_in_cm⁻¹": 143}, "notes_on_the_results": {"notes": ["Optical vibrations at Γ in cm⁻¹, each with the element that has the largest share of its kinetic energy: 45 (×2, 64% I), 91 (71% I), 102 (×2, 72% Te), 143 (55% Te). In a polar crystal these are the transverse frequencies.", "Each element's frequency in cm⁻¹, if one of its atoms moved in every primitive cell, all in step, with the other atoms held, as a root mean square over sites and directions: Bi 71, Te 96 and I 59. The root mean square of all the frequencies at Γ, with the three acoustic ones as zero, is 77 cm⁻¹."]}, "run_times": {"this_calculation": ["VASP, LAK forces in one displaced cell for Γ phonons, 6 runs (3 atoms, 144 k-points): 30 to 67 s each on 16 vCPUs (AMD EPYC), summing to 5.4 min."]}}